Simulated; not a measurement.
{"formula": "Ca2Mg2GeSi", "space_group": "P4mm", "property": "point defect", "of": {"defect": "B on Si's site"}, "method": {"name": "r²SCAN supercell at one k-point, searched from several starting structures in PBEsol, corrected for its size, and set against HSE06's band edges", "program": "VASP 6.6.1, with our DFT code for the band edges and the permittivity, and pydefect 0.10.1 for the correction", "known_error": "Twenty-four acceptors' levels were 0.26 eV from measured ones on average, and mostly too deep; formation energies were 0.5 eV off for Schottky and Frenkel pairs, nearly all in halides, and a like calculation of neutral oxygen vacancies was 0.8 eV off."}, "notes": ["Charges from +1 to −1 were calculated, in a supercell of 48 atoms whose images lie 11.4 Å apart. There, at one mean-value k-point, away from Γ, VASP relaxed eight defect structures with PBEsol, and then, with r²SCAN, the best at each charge that the defect held. A relaxation stops, often at its first step in the second functional, once it is predicted to gain under 4 meV more in the first or 8 meV in the second, and that gain is counted. One that runs out of steps may have up to 50 meV left. The size correction (after Kumagai and Oba) uses a static permittivity of 23 to 27 by axis, from our DFT code's perturbation theory with r²SCAN. That functional gives this crystal a direct gap of only 0.32 eV, so the permittivity is a rough one, from a coarse k-mesh that avoids the points of high symmetry.", "Only the nearest neighbours are listed, so longer bonds may be left out."], "caution": "The crystal's structure or ground state is in some doubt; see the notes after the results.", "values": {"host_band_gap_eV": 0.5, "stable_charges": [0, -1], "transition_levels": [{"charges": "0/-1", "above_valence_band_eV": 0.01, "below_conduction_band_eV": 0.48, "kind": "shallow acceptor"}], "formation_energy_with_fermi_level_at_valence_band_top_eV": {"0": 1.91, "-1": 1.92}, "formation_energy_with_fermi_level_in_mid_gap_eV": 1.68, "growth_for_these_energies": {"favours_the_defect": "most", "chemical_potentials_from_elements_at_0_K_eV": {"B": -0.52, "Si": -1.18}, "in_equilibrium_with": ["the phases into which the crystal would decompose, in its place", "solid CaMgGe from the Materials Project", "solid CaMgSi from the Materials Project", "solid CaB₄ from the Materials Project", "solid Ca₂Ge from the Materials Project", "solid CaMg₂ from the Materials Project"]}}, "structure": {"cell": {"a": 4.391, "c": 7.295}, "sites": [["Ca", "1a", 0, 0, 0], ["Ca", "1b", 0.5, 0.5, 0.3086], ["Mg", "2c", 0.5, 0, 0.6554], ["Ge", "1a", 0, 0, 0.4214], ["Si", "1b", 0.5, 0.5, 0.8853]], "relaxed_in": "r²SCAN", "starting_structure": "a calculated one from the Open Quantum Materials Database"}, "ground_state": {"method": "r²SCAN", "program": "our DFT code", "energy_above_hull_meV_per_atom": 24, "magnetic_order": "none"}, "notes_on_the_results": {"notes": ["Aligned by the mean electrostatic potential, HSE06's valence-band top lies 0.16 eV below r²SCAN's, and its conduction-band bottom 0.06 eV above r²SCAN's, whose gap is 0.27 eV with the supercell's settings. Unless it is said below, a deep level stays put while those edges move, so its depth changes by that edge's shift.", "The level (0/−1) is shallow: no deeper state of its hole was found by a search that began in PBEsol, and a hydrogen-like model with a calculated band mass of 0.53 free-electron masses binds it by roughly 0.011 eV.", "At a charge of −1, it has 4 Mg at 2.54 Å and 5 Ca at 3.06 to 3.20 Å, where Si had 4 Mg at 2.76 Å and 5 Ca at 3.09 to 3.22 Å.", "These energies put the crystal 24 meV per atom above its competing phases of other formulas, which is within the functional's error, so it is taken as level with them, which narrows the chemical potentials' range or fixes them.", "The remaining notes are on the crystal's structure and ground state.", "In r²SCAN, a gap as narrow as this crystal's is often half the real one, or less."]}, "run_times": {"this_property": ["Our DFT code, r²SCAN single point (6 atoms, 64 k-points): 7 s on 4 vCPUs (Intel Xeon).", "Our DFT code, HSE06 single point with band energies, 6 runs (6 atoms, 108 k-points): from 31 s (bands at 4 k-points) to 97 s (bands at 6 k-points) on 16 vCPUs, summing to 6.1 min.", "Our DFT code, r²SCAN single point with band energies (6 atoms, 128 k-points, bands at 4 k-points): 9 s on 4 vCPUs (Intel Xeon).", "Our DFT code, r²SCAN DFPT permittivity and Born charges with their ground state (6 atoms, 75 k-points): 3.2 min on 4 vCPUs (Intel Xeon).", "Our DFT code, r²SCAN DFPT Γ-point phonons with their ground state (6 atoms, 75 k-points): 10 min on 4 vCPUs (Intel Xeon).", "pydefect, finite-size charge corrections, 7 runs: 2 s each on 4 vCPUs (AMD EPYC), summing to 14 s.", "Its runs, timed or not, include those on the perfect crystal, and any on an element, but not those behind its hull of competing phases."]}}